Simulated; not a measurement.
{"formula": "Ba4Se3S", "space_group": "Pmmm", "property": "refractive index and optical absorption", "method": {"name": "r²SCAN+rVV10 by independent particles, moved to HSE06's gap, without excitons, local fields, phonons or spin–orbit coupling", "program": "dft", "known_error": "In our tests on 54 crystals with direct gaps over 1.2 eV, it missed the refractive index measured below the gap by 3% on average, while Abbe numbers were about a quarter too high, and absorption near the edge was often only half the measured."}, "notes": ["The onsets share the error of HSE06's gap. In our tests on 150 semiconductors to which it gave 1 to 4 eV, HSE06 missed the measured gap by 0.3 eV on average, and was up to about 1 eV too narrow in ionic ones.", "The remaining notes are on the crystal's structure and ground state.", "The gap in r²SCAN+rVV10 is typically 20 to 30% too narrow, by our tests."], "caution": "Some of these results are doubtful; see the notes after them.", "values": {"refractive_index_at_long_wavelengths": 2.17, "electronic_permittivity": 4.71, "refractive_index_at_589_nm": 2.29, "birefringence_at_long_wavelengths": 0.001, "birefringence_at_589_nm": 0.001, "abbe_number": 11, "onset_of_direct_absorption_at_1_per_μm_eV": 3.03, "onset_above_band_gap_eV": 0.18, "onset_of_direct_absorption_at_10_per_μm_eV": 3.31, "direct_absorption_at_589_nm_per_μm": 0, "efficiency_of_an_ideal_solar_cell_0.5_μm_thick_by_direct_absorption_percent": 4.1}, "structure": {"cell": {"a": 4.632, "b": 6.559, "c": 9.273}, "sites": [["Ba", "1a", 0, 0, 0], ["Ba", "1c", 0, 0, 0.5], ["Ba", "2t", 0.5, 0.5, 0.2571], ["Se", "1e", 0, 0.5, 0], ["Se", "2s", 0.5, 0, 0.2514], ["S", "1g", 0, 0.5, 0.5]], "relaxed_in": "r²SCAN+rVV10", "starting_structure": "a calculated one from the Open Quantum Materials Database"}, "ground_state": {"method": "r²SCAN+rVV10", "program": "dft", "energy_above_hull_meV_per_atom": 6, "magnetic_order": "none"}, "notes_on_the_results": {"notes": ["Every transition is moved up by 0.52 eV, which makes the least direct gap 2.85 eV, as in HSE06. That is also its band gap.", "The transition across r²SCAN+rVV10's least direct gap, at Γ, is weak: its Kane energy 2|p|²/m is 0.03 eV, as a mean over polarisations (0.01 along a, 0.00 along b and 0.08 along c). That is summed over the 3 transitions within about 0.03 eV of the lowest. The first transition at that point whose mean Kane energy is 1 eV or more lies 0.20 eV higher.", "The polarisations' onsets lie close together: their spread, from where one reaches 1 per μm to where all do, is 0.02 eV.", "Up to 10 eV, the mean ε₂, smoothed by 0.1 eV, has peaks of 7.3 at 6.6 eV and 7.5 at 7.4 eV.", "Sunlight (AM1.5G) offers 2.8 mA/cm² above the band gap of 2.85 eV, of which a film 500 nm thick on a mirror, with no reflection at its front, absorbs 1.7. With only the radiative loss of a perfect absorber with that gap, a film's efficiency would be 4.1%.", "Spin–orbit coupling, which is left out, narrows the least direct gap by 0.14 eV, and may move the onsets by as much. The Abbe number would be lower, with the edge so near to blue light."]}, "run_times": {"this_property": ["HSE06 single point with band energies (8 atoms, 32 k-points, bands at 3 k-points): 15 s on 16 vCPUs (AMD EPYC).", "r²SCAN+rVV10 single point with independent-particle optics (8 atoms, 60 k-points, 30-point k-mesh for the optics, 116 bands, k·p interpolation between the k-points): 66 s on 4 vCPUs (AMD EPYC).", "r²SCAN+rVV10 single point with independent-particle optics (8 atoms, 60 k-points, 1 k-point for the optics, 37 empty bands): 19 s on 4 vCPUs (AMD EPYC).", "Together these used 9.7 vCPU-minutes."]}}